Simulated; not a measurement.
{"formula": "LaWON2", "space_group": "P2_1/c", "property": "relaxed structure and formation energy", "method": {"name": "r²SCAN", "program": "dft", "known_error": "On compounds other than oxides and halides in our tests, it missed measured formation enthalpies by 0.06 eV per atom and volumes by 1.6% on average. Its competing phases and elements may have used any of our builds. Put on one zero, their energies agreed within 0.13 meV per atom in nine of ten, but about one magnetic run in fifty ended in another state."}, "notes": ["The values with spin–orbit coupling rest on a further run, with no atom moved. All the others leave it out.", "The hull is built from a list of measured and predicted phases of these elements, in the same method. Most of those were relaxed by a learned potential and then loosely by DFT, which in a few left the potential's cell as it was.", "In our tests the cohesive energies of 22 transition metals missed by 0.4 eV per atom on average, and a compound carries its elements' errors in proportion.", "The states at the Fermi level are averaged over about 0.1 eV.", "A label such as La1 counts that element's sites, in the structure's order.", "The formation energy is relative to double hcp La, bcc W, O₂ molecules and N₂ molecules.", "Our list of phases has no other structure of this formula, so none was compared."], "values": {"formation_energy_eV_per_atom": -1.842, "energy_above_hull_meV_per_atom": 0, "cohesive_energy_eV_per_atom": 6.71, "band_gap_eV": 0.0, "states_at_fermi_level_per_eV_per_atom": 0.13, "unenhanced_sommerfeld_coefficient_mJ_per_K2_per_mol_of_atoms": 0.31, "density_g_per_cm3": 9.57, "volume_Å3_per_atom": 12.73, "magnetic_order": "none", "formation_energy_with_spin_orbit_eV_per_atom": -1.832, "band_gap_with_spin_orbit_eV": 0.0, "states_at_fermi_level_with_spin_orbit_per_eV_per_atom": 0.13, "dimensions_of_bonding": 3, "is_polar": false, "nearest_neighbours_Å": {"W–N": 1.92, "W–O": 2.11, "La–O": 2.48}, "neighbours": {"La1": "3 O (1 at 2.48, 1 at 2.68 and 1 at 3.03 Å) and 8 N at 2.61 to 3.06 Å [1 more O at 3.28 Å]", "La2": "3 O (1 at 2.48, 1 at 2.61 and 1 at 2.79 Å) and 8 N at 2.63 to 3.16 Å [1 more O at 3.14 Å]", "W1 and W2": "4 N at 1.92 to 2.02 Å and 2 O at 2.11 to 2.15 Å [WN₄O₂ octahedron, angles 82 to 95°]", "O1": "2 W at 2.14 and 2.15 Å (165° apart) and 3 La (1 at 2.48, 1 at 2.68 and 1 at 2.79 Å)", "O2": "2 W at 2.11 Å (152° apart) and 3 La (1 at 2.48, 1 at 2.61 and 1 at 3.03 Å)", "N1, N2, N3 and N4": "2 W at 1.92 to 2.02 Å (161 to 171° apart) and 4 La at 2.61 to 3.16 Å"}, "shortest_distances_of_other_pairs_Å": {"La–W": 3.32, "W–W": 3.8, "La–La": 3.83}, "lowest_mixture_of_other_formulas": [{"formula": "La2O3", "space_group": "P-3m1", "share_of_atoms": 0.333, "formation_energy_eV_per_atom": -3.683, "structure_is_from": "the Materials Project"}, {"formula": "W2N3", "space_group": "Cm", "share_of_atoms": 0.333, "formation_energy_eV_per_atom": -0.562, "structure_is_from": "the Materials Project"}, {"formula": "LaWN3", "space_group": "R3c", "share_of_atoms": 0.333, "formation_energy_eV_per_atom": -1.22, "structure_is_from": "the Materials Project"}], "energy_above_that_mixture_meV_per_atom": -20}, "structure": {"cell": {"a": 7.936, "b": 7.967, "c": 11.306, "beta": 134.6}, "sites": [["La", "4e", 0.015, 0.2398, 0.0057], ["La", "4e", 0.4847, 0.7428, 0.4929], ["W", "4e", 0.0227, 0.0007, 0.2642], ["W", "4e", 0.494, 0.5022, 0.2357], ["O", "4e", 0.2172, 0.5247, 0.5], ["O", "4e", 0.2955, 0.0171, 0.7955], ["N", "4e", -0.002, 0.7499, 0.231], ["N", "4e", 0.2228, 0.5193, 0.9999], ["N", "4e", 0.2794, 0.0133, 0.2793], ["N", "4e", 0.4903, 0.2488, 0.2275]], "relaxed_in": "r²SCAN", "before_relaxation": {"source": "a calculated one from the Open Quantum Materials Database", "space_group": "P2_1/c", "cell": {"a": 7.929, "b": 7.984, "c": 11.309, "beta": 134.48}, "sites": [["La", "4e", 0.0188, 0.2394, 0.0073], ["La", "4e", 0.4805, 0.7449, 0.4907], ["W", "4e", 0.0213, 0.001, 0.2639], ["W", "4e", 0.493, 0.5024, 0.236], ["O", "4e", 0.2117, 0.5262, 0.5], ["O", "4e", 0.3022, 0.0201, 0.8024], ["N", "4e", 0.0008, 0.75, 0.2303], ["N", "4e", 0.2179, 0.5209, 0.9999], ["N", "4e", 0.2832, 0.0161, 0.2831], ["N", "4e", 0.4909, 0.2491, 0.2257]]}}, "notes_on_the_results": {"notes": ["DFT reaches this structure both by itself and after a learned potential has taken the relaxation's first steps. No distortion of lower symmetry was looked for, except any that an order of spins or orbitals brings, so the crystal may be unstable against one.", "Through its 3 O and 8 N, each La shares faces with 5 La and 6 W, edges with 1 La and 2 W, and corners with 10 La. Through its 2 O and 4 N, each W shares faces with 6 La, edges with 2 La, and corners with 6 W (W–N/O–W 152 to 171°).", "No lower state came from starting with parallel spins."]}, "run_times": {"relaxation_and_ground_state": ["The learned potential PET-MAD, first guess at the structure, which DFT may not use (40 atoms): 27 s on 4 vCPUs (AMD EPYC).", "r²SCAN single point, 5 runs (40 atoms): from 18 s (3×3×3 k-mesh, spin-polarised) to 37 s (90 k-points, spin-polarised, light settings) on 16 vCPUs (AMD EPYC), summing to 1.9 min.", "r²SCAN relaxation, 4 runs (40 atoms): from 20 s (36 k-points, 5 steps) to 67 s (200 k-points, 5 steps) on 16 vCPUs (AMD EPYC), summing to 2.9 min.", "r²SCAN single point with band energies (40 atoms, 96 k-points, bands at 152 k-points): 69 s on 16 vCPUs (AMD EPYC).", "r²SCAN single point with density of states (40 atoms, 36 k-points, 288-point k-mesh for the density of states): 34 s on 16 vCPUs (AMD EPYC).", "r²SCAN+SOC single point with density of states (40 atoms, 36 k-points, 288-point k-mesh for the density of states): 2.3 min on 16 vCPUs (AMD EPYC).", "Together these used 2.4 vCPU-hours."]}}